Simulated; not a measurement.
{"formula": "NiPd5Al6", "space_group": "Immm", "property": "relaxed structure and formation energy", "method": {"name": "r²SCAN", "program": "dft", "known_error": "On alloys and other crystals with few anions or none in our tests, it missed measured formation enthalpies by 0.05 eV per atom and volumes by 1.5% on average. Its competing phases and elements may have used any of our builds. Put on one zero, their energies agreed within 0.13 meV per atom in nine of ten, but about one magnetic run in fifty ended in another state."}, "notes": ["A learned potential took the relaxation's first steps, and DFT finished it. No distortion of lower symmetry was looked for, except any that an order of spins or orbitals brings, so the crystal may be unstable against one.", "The hull is built from a list of measured and predicted phases of these elements, in the same method. Most of those were relaxed by a learned potential and then loosely by DFT, which in a few left the potential's cell as it was.", "In our tests the cohesive energies of 22 transition metals missed by 0.4 eV per atom on average, and a compound carries its elements' errors in proportion.", "The states at the Fermi level are averaged over about 0.1 eV.", "A label such as Pd1 counts that element's sites, in the structure's order.", "The formation energy is relative to ferromagnetic fcc Ni, fcc Pd (ferromagnetic in r²SCAN, unlike the real metal; the moments lower that metal by about 10 meV per Pd atom) and fcc Al.", "Our list of phases has no other structure of this formula, so none was compared."], "structure": {"cell": {"a": 4.278, "b": 6.04, "c": 12.839}, "sites": [["Ni", "2a", 0, 0, 0], ["Pd", "2d", 0.5, 0, 0.5], ["Pd", "4i", 0, 0, 0.3331], ["Pd", "4j", 0.5, 0, 0.1697], ["Al", "4h", 0, 0.2616, 0.5], ["Al", "8l", 0, 0.2437, 0.1617]], "relaxed_in": "r²SCAN", "before_relaxation": {"source": "a calculated one from the Alexandria database", "space_group": "C2/m", "cell": {"a": 13.477, "b": 6.171, "c": 4.295, "beta": 107.47}, "sites": [["Ni", "2a", 0, 0, 0], ["Pd", "2b", 0, 0.5, 0], ["Pd", "4i", 0.1692, 0, 0.6712], ["Pd", "4i", 0.3336, 0, 0.3329], ["Al", "4h", 0, 0.2385, 0.5], ["Al", "8j", 0.162, 0.2438, 0.1628]]}}, "values": {"formation_energy_eV_per_atom": -0.842, "energy_above_hull_meV_per_atom": 42, "cohesive_energy_eV_per_atom": 4.73, "band_gap_eV": 0.0, "states_at_fermi_level_per_eV_per_atom": 0.32, "unenhanced_sommerfeld_coefficient_mJ_per_K2_per_mol_of_atoms": 0.74, "density_g_per_cm3": 7.54, "volume_Å3_per_atom": 13.82, "magnetic_order": "none", "dimensions_of_bonding": 3, "is_polar": false, "nearest_neighbours_Å": {"Ni–Al": 2.55, "Pd–Al": 2.59}, "neighbours": {"Ni": "8 Al (4 at 2.55 and 4 at 2.58 Å) and 6 Pd (2 at 3.02 and 4 at 3.05 Å)", "Pd1": "8 Al (4 at 2.59 and 4 at 2.66 Å), 2 Ni at 3.02 Å and 4 Pd at 3.03 Å", "Pd2": "8 Al (4 at 2.64, 2 at 2.65 and 2 at 2.66 Å) and 6 Pd (2 at 3.00, 2 at 3.02 and 2 at 3.03 Å)", "Pd3": "8 Al (4 at 2.60, 2 at 2.61 and 2 at 2.66 Å) and 4 Pd (2 at 3.00 and 2 at 3.02 Å)", "Al1": "2 Ni at 2.58 Å, 6 Pd (2 at 2.61 and 4 at 2.66 Å) and 5 Al (1 at 2.88 and 4 at 2.98 Å)", "Al2": "1 Ni at 2.55 Å, 7 Pd at 2.59 to 2.66 Å and 3 Al (1 at 2.94 and 2 at 2.98 Å)"}, "lowest_mixture_of_other_formulas": [{"formula": "PdAl", "space_group": "P2_13", "share_of_atoms": 0.833, "formation_energy_eV_per_atom": -0.926, "structure_is_from": "the Materials Project"}, {"formula": "NiAl", "space_group": "Pm-3m", "share_of_atoms": 0.167, "formation_energy_eV_per_atom": -0.676, "structure_is_from": "the Materials Project"}], "energy_above_that_mixture_meV_per_atom": 42}, "notes_on_the_results": {"notes": ["The crystal's relaxation began in space group C2/m with 12 atoms in the primitive cell, and ended within 0.03 Å of the higher symmetry of space group Immm.", "No lower state came from starting with parallel or opposed spins."]}, "run_times": {"relaxation_and_ground_state": ["The learned potential PET-OMat, first guess at the structure, which DFT may not use (12 atoms): 8 s on 4 vCPUs (AMD EPYC).", "r²SCAN single point, 4 runs (12 atoms): from 12 s (60 k-points, spin-polarised) to 14 s (240 k-points, light settings) on 4 vCPUs (AMD EPYC), summing to 52 s.", "r²SCAN single point, 7 runs (spin-polarised, light settings): from 7 s (12 atoms, 192 k-points) to 27 s (24 atoms, 120 k-points) on 16 vCPUs (AMD EPYC), summing to 1.7 min.", "r²SCAN relaxation, 2 runs (12 atoms): 18 s (224 k-points, 8 steps) and 20 s (512 k-points, 5 steps) on 16 vCPUs (AMD EPYC).", "r²SCAN single point with band energies (12 atoms, 243 k-points, bands at 338 k-points): 14 s on 16 vCPUs (AMD EPYC).", "Together these used 46 vCPU-minutes."]}}